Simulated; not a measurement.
{"material": "amorphous Ta₃₅Te₆₅ oxide", "nominal_atomic_percent": {"O": 68.5, "Ta": 11.02, "Te": 20.47}, "how_its_cells_were_made": "The learned potential PET-MAD-S 1.6 cooled 6 melts of about 100 atoms (starting temperature 4100 to 4300 K) at 90 to 95 K/ps, with its pressure corrected to DFT's, to 45% of their starting temperature, and then to 300 K in a few ps. VASP, in r²SCAN+rVV10 without spin, then relaxed each glass's atoms and volume at 0 K. Springs kept the hot anions from pairing. So fast a quench leaves more disorder than a real glass has, and the composition may really crystallise or unmix.", "cell": "Number 1 of 6. One cell's values scatter about the glass's.", "atoms_in_the_cell": {"O": 70, "Ta": 12, "Te": 20}, "structure": {"method": "A learned potential's quench, last relaxed in r²SCAN+rVV10 by our DFT code.", "cubic_cell_side_angstrom": 11.589, "positions_angstrom": {"O": [[2.65, 4.24, 4.22], [9.27, 6.66, 4.07], [6.01, 7.18, 11.06], [11.56, 0.09, 0.71], [8.36, 9.38, 3.72], [6.0, 4.57, 5.99], [10.7, 9.17, 8.68], [9.73, 4.95, 8.51], [10.73, 8.62, 4.86], [6.4, 10.7, 8.82], [0.62, 6.54, 4.49], [8.84, 2.19, 4.94], [8.01, 3.39, 11.56], [9.0, 0.89, 0.78], [4.19, 2.59, 2.78], [6.52, 2.09, 6.62], [6.23, 1.78, 4.11], [11.13, 7.22, 2.04], [0.77, 4.71, 2.23], [6.67, 11.04, 5.33], [5.87, 5.89, 1.87], [8.98, 7.08, 10.34], [3.79, 2.11, 5.65], [0.43, 6.45, 11.06], [2.19, 9.23, 4.43], [1.22, 1.97, 4.81], [6.54, 11.16, 2.55], [0.56, 1.36, 10.11], [9.24, 9.98, 6.52], [2.83, 3.08, 10.05], [10.64, 8.82, 11.45], [1.67, 2.2, 2.04], [2.16, 10.2, 11.58], [10.81, 4.17, 4.55], [7.68, 9.66, 11.0], [9.46, 4.94, 2.22], [1.56, 7.3, 6.99], [9.76, 2.35, 9.7], [0.32, 4.06, 9.79], [1.84, 8.4, 9.69], [3.62, 4.31, 7.09], [6.84, 6.78, 7.15], [4.14, 11.56, 4.06], [1.64, 11.09, 2.63], [6.75, 1.44, 9.87], [9.68, 11.1, 10.03], [10.8, 2.76, 6.7], [10.85, 0.17, 5.44], [1.78, 11.02, 8.8], [6.63, 6.9, 4.16], [6.13, 1.86, 0.98], [8.08, 7.2, 1.41], [8.62, 4.49, 6.24], [3.39, 6.58, 0.44], [10.59, 2.87, 0.5], [4.62, 11.23, 6.88], [4.4, 6.73, 5.87], [10.56, 1.8, 2.97], [3.94, 0.13, 1.39], [2.08, 1.88, 7.51], [2.26, 5.75, 9.14], [3.74, 0.33, 9.94], [9.7, 6.96, 6.88], [4.01, 9.09, 8.31], [7.28, 4.29, 3.61], [7.26, 5.41, 9.4], [3.98, 7.29, 3.16], [4.77, 9.62, 10.76], [0.65, 9.75, 6.59], [8.15, 8.5, 8.61]], "Ta": [[7.87, 6.04, 2.89], [8.29, 6.62, 8.27], [5.34, 1.03, 5.7], [11.09, 5.59, 3.17], [2.21, 1.32, 9.24], [10.87, 1.92, 4.87], [10.43, 0.92, 11.0], [7.4, 3.31, 5.26], [9.33, 9.15, 10.06], [0.91, 8.19, 5.4], [3.0, 10.02, 9.87], [5.16, 1.03, 2.39]], "Te": [[10.02, 4.09, 10.31], [4.82, 7.44, 1.18], [5.55, 9.68, 7.46], [4.93, 5.98, 4.1], [2.66, 3.75, 2.38], [10.5, 4.63, 6.55], [7.89, 11.17, 3.88], [8.93, 8.25, 5.41], [1.91, 0.41, 0.9], [7.54, 6.16, 11.33], [2.3, 3.28, 6.02], [1.91, 4.65, 10.68], [6.33, 2.84, 10.94], [9.2, 2.52, 1.8], [0.86, 7.11, 8.78], [2.29, 11.2, 4.4], [10.79, 10.71, 7.3], [6.22, 10.86, 10.75], [5.06, 5.58, 7.28], [0.54, 7.94, 0.64]]}}, "density": {"method": "The volume that VASP's r²SCAN+rVV10 gave after the learned potential's quench.", "known_error": "It was 4% from the measured density (root mean square) in 45 oxide glasses and dense films.", "g_per_cm3": 6.23}, "thermal_conductivity": {"method": "Calculated by the harmonic theory of Allen and Feldman, in r²SCAN+rVV10 without spin, by our plane-wave PAW DFT code. That relaxed the cell's atoms again at its volume, to 0.003 eV/Å, and found its force constants by perturbation theory, at 500 eV and Γ. They were interpolated to 4×4×4 wavevectors, with the long-ranged forces of the Born charges. A mode's diffusivity sums its couplings to the others by the heat flux, and we gave that sum's delta function a Gaussian's standard deviation of 0.98 meV, which is four spacings of the lower half of the modes. The modes have Bose–Einstein statistics, and the structure is frozen at every temperature. Anharmonicity, the long free paths of sound waves, any electrons' heat and a film's interfaces are left out.", "known_error": "It usually reads low, and it failed its check on films. For about 55 bulk oxide glasses at room temperature, it gave a median 0.8 of the measured value, and 0.65 to 1.1 for eight in ten. About a quarter of those were measured as diffusivities, which we multiplied by our own heat capacities. For 19 oxide and nitride films the median was 0.8 too, but that range was 0.5 to 1.6, and it predicted the changes between one laboratory's films no better than assuming none. In–Zn and In–Ga–Zn oxides read 0.45 to 0.75, and no oxide of Hf or Zr could be checked. Other temperatures are nearly unchecked, and the cold values can be much lower still, as Si₃N₄'s was at 100 K.", "at_300_k_w_per_m_k": 0.549, "along_x_y_and_z_at_300_k_w_per_m_k": [0.509, 0.543, 0.596], "by_temperature_w_per_m_k": {"100 K": 0.292, "150 K": 0.389, "200 K": 0.46, "250 K": 0.511, "300 K": 0.549, "400 K": 0.598, "500 K": 0.627, "600 K": 0.644}}, "dielectric_response": {"method": "Perturbation theory in r²SCAN+rVV10 by our DFT code, on a shifted 2×2×2 mesh, with the ions' part from the harmonic modes at Γ. One soft mode can dominate that part in a cell.", "known_error": "These weren't themselves checked against measurements. In 356 oxide cells both constants were a median 2% above those of a method in VASP, whose static constant erred by about 25% against measured oxides. That one was 1.6 to 1.8 times too high for five of nine films with much La or Zr, and only 0.4 to 0.6 of the four highest measured constants, those of Nb₂O₅, SrTa₂O₆, LaLuO₃ and a bismuth borate.", "electronic_dielectric_constant": 4.45, "static_dielectric_constant": 19.6, "mean_born_charges_e": {"O": -2.35, "Ta": 6.2, "Te": 4.51}}, "run_times": ["r²SCAN+rVV10 relaxation, perturbation theory with a field and Allen–Feldman sums in our DFT code (102 atoms): 677 s on 16 vCPUs (AMD EPYC)."]}